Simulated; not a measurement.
{"formula": "ZrTiBi", "space_group": "I4/mmm", "property": "altermagnetism and spin splitting", "method": {"name": "r²SCAN", "program": "dft", "known_error": "Its classing of a given order agreed with a second analysis for all 137 antiferromagnets in our tests, so it is as sure as the calculated order and structure."}, "notes": ["In the calculated order, spins are opposed in half of the Ti–Ti pairs at 2.90 Å and in all at 4.10 Å. The real crystal's pattern can be another.", "The values leave out spin–orbit coupling."], "caution": "The crystal's structure or ground state is in some doubt; see the notes after the results.", "structure": {"cell": {"a": 4.101, "c": 15.692}, "sites": [["Zr", "4e", 0, 0, 0.1757], ["Ti", "4c", 0, 0.5, 0], ["Bi", "4e", 0, 0, 0.367]], "relaxed_in": "r²SCAN", "starting_structure": "a calculated one from the Open Quantum Materials Database"}, "values": {"is_altermagnet": false, "largest_spin_moment_within_a_sphere_μB": 0.85, "best_other_order_less_best_altermagnet_meV_per_magnetic_atom": -13}, "ground_state": {"method": "r²SCAN", "program": "dft", "energy_above_hull_meV_per_atom": 9, "magnetic_order": "antiferromagnetic"}, "notes_on_the_results": {"notes": ["It isn't an altermagnet, since a translation takes one spin's atoms to the other's, which makes the two spins' bands the same at every k-point. Of the orders that were searched, the best altermagnet lies 13 meV per Ti higher.", "The remaining notes are on the crystal's structure and ground state.", "Only some starts reach its moments, and DFT often gives such a metal moments that the real one lacks, so this one's may not be real.", "In its magnetic order, a distortion strains the crystal by up to 0.4%, which is averaged out in the structure that is given."]}}